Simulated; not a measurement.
{"material": "amorphous SiO₂/largely crystalline HfO₂ with an oxide layer of 75% La and 25% Lu", "family": "dipole layers between amorphous silica and largely crystalline hafnia", "design": {"dopant": "Lu", "codopant": "La", "share": 75}, "added_cations_1e14_per_cm2": {"La": 5.44, "Lu": 1.81}, "method": "Learned potentials made this structure. NEP89 quenched the two films, and PET-MAD relaxed them, and then, with every mass set to 25 u, melted the middle of the stack at 5000 K, held it at 3200 K for 4.5 ps, cooled it to 1400 K in 9 ps and then to 100 K, and relaxed it. r²SCAN at 500 eV (PAW, Γ point, dipole correction) then relaxed it for up to 12 steps, towards 0.12 eV/Å. Atoms tagged 0 stayed where the potentials put them, and those tagged 2 moved as one body. The undoped stacks' and crystalline oxides' values were calculated beforehand in the DFT code, with the same PAW files. A threshold shift is the vacuum step of a blank, which is the same stack with a layer of HfO₂, less this stack's.", "check_against_measurements": "This method missed its check: for six elements, differences between mean shifts were 0.32 V off, where 0.25 was allowed and predicting no change gives 0.44. That supports a large change's direction, and not its size. The other quantities are unchecked. No measured shift was compared for Lu.", "limits": "There is no silicon channel, gate metal or fixed charge, and the layer was put at the interface by hand. The potentials have no explicit long-range electrostatics. PET-MAD's energies favour large dipoles more than r²SCAN's do, so it probably exaggerates differences between layers. The slab's free faces can set its gap. The melt's height is fixed by an assumed volume for each oxide, which the added thickness mostly repeats.", "note": "This is one small glass. Its step scatters from glass to glass by 0.6 to 1.2 V, depending on the layer, so only the mean of many is a prediction. A state's shares are as the DFT code divides it among the atoms, and another division would give other shares.", "zero_of_the_shifts": "The blank only adds HfO₂ to HfO₂, which should shift nothing, yet its vacuum step lies 0.26 ± 0.05 V from that of the stack with no layer, for an unknown cause. So the zero of these shifts is unsure by about that much, and those from the blank were mostly more negative than the measured ones.", "threshold_shift_of_all_cells_V": {"mean": -0.518, "standard_error": 0.065, "cells": 128, "mean_from_the_stack_with_no_layer": -0.254}, "r2SCAN": {"vacuum_step_hafnia_less_silica_eV": -1.781, "slab_gap_eV": 3.849, "highest_filled_state_shares": {"O": 0.95, "Si": 0.02, "Hf": 0.0, "La": 0.02, "Lu": 0.01}, "lowest_empty_state_shares": {"O": 0.43, "Si": 0.01, "Hf": 0.55, "La": 0.01, "Lu": 0.0}, "threshold_shift_V": 1.033, "largest_force_left_eV_per_angstrom": 0.319, "dopants": {"La": {"effective_coordination_number": 5.65, "oxygen_bond_angstrom": 2.439, "share_of_its_oxygens_on_Si": 0.52, "share_of_its_oxygens_on_Hf": 0.61}, "Lu": {"effective_coordination_number": 5.45, "oxygen_bond_angstrom": 2.193, "share_of_its_oxygens_on_Si": 0.36, "share_of_its_oxygens_on_Hf": 0.73}}, "Si_O_Si_bridges": 38, "oxygens_on_one_Si": 20, "O_O_bonds": 0}, "structure_from_the_learned_potentials": {"cell_angstrom": [10.5, 10.5, 29.0], "elements": "O Si Si O Si Si O O O O O O O O Si Si O Si O O Si O Si O O O O O O O O O Si Si Si Si O Si O O O O O O O O O Si Si Si O O Si O Si Si Si O O Si O Si O O O O O O O O Si O O O O Hf O Hf Hf O O Hf O O Hf O O O O O O O O O Hf O O O O Hf Hf O Hf Hf Hf O O Hf O Hf O O Hf Hf Hf O Hf O Hf Hf O Hf O O O O O O O O O O O O Hf O O Hf O O Hf Hf O O O O La La O La Lu Lu O O O O O O O La La O O La", "tags": "00111101010010011110101010000111100000111001111110000100010111100000100121211221211121122222111212121221122221222221121211111112212111122221121211111111111111111111", "positions_angstrom": [[3.792, 8.636, 7.527], [7.759, 6.128, 5.794], [9.814, 1.113, 9.338], [7.941, 8.712, 13.312], [0.117, 8.69, 8.879], [3.789, 7.189, 14.371], [2.529, 9.743, 5.598], [4.345, 4.95, 9.734], [0.84, 8.974, 7.401], [9.664, 7.362, 8.828], [9.82, 1.981, 7.93], [0.315, 0.647, 5.91], [1.081, 8.563, 10.169], [5.934, 2.507, 5.504], [5.158, 8.145, 8.268], [9.326, 8.856, 14.202], [8.29, 3.462, 11.894], [3.184, 1.175, 8.903], [2.679, 7.138, 13.167], [5.305, 6.587, 7.886], [8.496, 1.837, 11.965], [7.894, 6.068, 7.405], [5.428, 4.126, 10.647], [7.062, 10.428, 5.458], [6.139, 2.95, 9.759], [6.581, 5.103, 5.346], [7.075, 1.338, 7.656], [5.059, 8.904, 5.221], [7.426, 7.683, 5.385], [5.105, 8.42, 9.842], [4.538, 9.671, 12.072], [7.32, 1.152, 12.81], [8.215, 4.847, 11.113], [0.003, 4.905, 5.933], [1.467, 10.311, 6.683], [2.9, 5.617, 5.727], [6.392, 8.9, 7.526], [5.436, 4.038, 5.811], [2.453, 1.628, 12.231], [3.38, 10.422, 9.954], [6.049, 0.357, 10.072], [0.161, 3.307, 5.78], [8.515, 2.015, 5.607], [6.601, 5.212, 11.097], [5.375, 6.729, 14.028], [8.604, 1.468, 10.355], [1.132, 3.863, 11.348], [7.875, 7.796, 18.643], [6.075, 1.544, 8.934], [7.073, 1.446, 6.038], [10.377, 5.223, 7.532], [4.625, 1.343, 8.235], [3.629, 8.592, 5.891], [8.804, 4.907, 9.619], [6.535, 8.962, 5.887], [9.963, 1.967, 6.31], [4.356, 5.309, 8.151], [0.654, 1.334, 10.278], [9.2, 5.596, 5.212], [1.682, 2.425, 10.965], [2.821, 2.49, 9.767], [4.838, 9.878, 10.523], [9.691, 10.035, 9.023], [1.372, 5.433, 5.259], [4.016, 4.548, 5.14], [2.956, 5.472, 7.353], [5.168, 4.098, 7.427], [2.117, 0.875, 7.757], [3.382, 6.128, 15.619], [3.246, 7.139, 5.32], [9.157, 5.873, 8.385], [9.059, 9.921, 15.461], [4.204, 7.499, 23.86], [2.78, 7.016, 18.532], [0.706, 10.313, 23.815], [5.707, 0.127, 19.765], [7.266, 1.449, 15.932], [0.706, 3.693, 22.325], [4.206, 8.945, 22.338], [0.487, 6.518, 19.762], [5.958, 5.108, 21.843], [0.432, 2.846, 18.146], [4.226, 9.25, 20.161], [9.485, 1.271, 17.851], [4.205, 3.692, 22.327], [4.257, 3.548, 15.655], [0.918, 1.368, 19.53], [5.958, 10.358, 21.853], [0.705, 5.058, 23.8], [7.703, 10.312, 23.814], [7.708, 5.059, 23.8], [2.456, 5.107, 21.844], [9.65, 4.467, 17.832], [7.822, 5.204, 15.117], [2.556, 0.169, 19.796], [7.703, 2.255, 23.856], [0.483, 5.048, 15.168], [7.703, 7.499, 23.858], [4.167, 4.069, 20.221], [5.954, 6.354, 23.43], [7.614, 10.198, 17.039], [4.203, 2.253, 23.858], [0.706, 8.946, 22.34], [9.486, 5.957, 16.213], [9.418, 5.245, 19.776], [2.456, 2.578, 22.043], [9.456, 7.832, 22.048], [7.705, 8.946, 22.339], [9.454, 10.358, 21.858], [5.903, 4.601, 19.533], [5.954, 7.832, 22.047], [2.455, 10.359, 21.856], [9.454, 6.353, 23.43], [9.454, 1.111, 23.439], [2.455, 6.354, 23.43], [0.684, 9.325, 20.168], [2.274, 4.33, 15.876], [0.705, 2.255, 23.855], [9.639, 0.208, 19.605], [5.955, 1.107, 23.437], [4.143, 1.331, 19.731], [1.076, 7.994, 18.537], [5.989, 3.512, 17.772], [5.457, 6.142, 18.431], [2.376, 9.634, 18.092], [5.589, 0.432, 17.68], [7.758, 4.013, 20.182], [9.454, 2.58, 22.044], [4.209, 10.311, 23.812], [0.978, 2.56, 16.205], [4.206, 5.058, 23.8], [2.131, 4.058, 17.889], [0.525, 3.906, 20.104], [7.688, 0.532, 19.807], [3.773, 2.633, 13.419], [9.456, 5.107, 21.842], [5.953, 2.579, 22.044], [7.704, 3.694, 22.326], [2.456, 7.833, 22.048], [9.048, 9.03, 18.432], [5.456, 2.034, 16.478], [2.455, 1.109, 23.438], [8.108, 6.881, 19.926], [0.705, 7.499, 23.859], [6.535, 9.021, 16.015], [4.654, 1.293, 14.662], [4.348, 8.398, 17.467], [5.826, 5.451, 16.248], [9.867, 1.681, 12.839], [1.936, 9.457, 12.042], [2.375, 5.238, 19.656], [7.524, 6.603, 13.498], [0.234, 7.28, 16.965], [3.914, 8.645, 15.07], [6.596, 8.831, 18.684], [0.161, 9.292, 13.44], [2.379, 3.906, 13.866], [9.394, 7.258, 14.601], [4.785, 3.539, 12.011], [6.02, 9.988, 13.871], [0.874, 5.519, 12.855], [8.954, 5.921, 12.066], [7.931, 6.833, 17.342], [9.608, 1.744, 15.012]]}, "structure_after_r2SCAN": {"cell_angstrom": [10.5, 10.5, 29.0], "elements": "O Si Si O Si Si O O O O O O O O Si Si O Si O O Si O Si O O O O O O O O O Si Si Si Si O Si O O O O O O O O O Si Si Si O O Si O Si Si Si O O Si O Si O O O O O O O O Si O O O O Hf O Hf Hf O O Hf O O Hf O O O O O O O O O Hf O O O O Hf Hf O Hf Hf Hf O O Hf O Hf O O Hf Hf Hf O Hf O Hf Hf O Hf O O O O O O O O O O O O Hf O O Hf O O Hf Hf O O O O La La O La Lu Lu O O O O O O O La La O O La", "tags": "00111101010010011110101010000111100000111001111110000100010111100000100121211221211121122222111212121221122221222221121211111112212111122221121211111111111111111111", "positions_angstrom": [[3.792, 8.636, 7.527], [7.759, 6.128, 5.794], [9.762, 1.1, 9.302], [7.671, 9.068, 12.849], [0.102, 8.693, 8.875], [3.582, 7.53, 14.056], [2.529, 9.743, 5.598], [4.316, 4.967, 9.731], [0.84, 8.974, 7.401], [9.665, 7.35, 8.842], [9.82, 1.981, 7.93], [0.315, 0.647, 5.91], [1.032, 8.57, 10.182], [5.934, 2.507, 5.504], [5.158, 8.145, 8.268], [8.961, 9.212, 13.887], [8.424, 3.578, 11.848], [3.175, 1.216, 8.88], [2.497, 7.484, 12.851], [5.305, 6.587, 7.886], [8.48, 1.934, 11.862], [7.894, 6.068, 7.405], [5.41, 4.144, 10.62], [7.062, 10.428, 5.458], [6.132, 2.968, 9.752], [6.581, 5.103, 5.346], [7.075, 1.338, 7.656], [5.059, 8.904, 5.221], [7.426, 7.683, 5.385], [5.088, 8.431, 9.84], [4.432, 9.738, 12.033], [7.247, 1.492, 12.783], [8.19, 4.937, 11.071], [0.003, 4.905, 5.933], [1.467, 10.311, 6.683], [2.9, 5.617, 5.727], [6.392, 8.9, 7.526], [5.436, 4.038, 5.811], [2.274, 1.866, 12.137], [3.333, 10.467, 9.926], [6.009, 0.366, 10.078], [0.161, 3.307, 5.78], [8.515, 2.015, 5.607], [6.567, 5.244, 11.08], [5.124, 7.01, 13.712], [8.526, 1.508, 10.272], [0.944, 3.996, 11.004], [7.538, 8.13, 18.458], [6.072, 1.547, 8.936], [7.073, 1.446, 6.038], [10.377, 5.223, 7.532], [4.625, 1.343, 8.235], [3.629, 8.592, 5.891], [8.76, 4.891, 9.578], [6.535, 8.962, 5.887], [9.963, 1.967, 6.31], [4.356, 5.309, 8.151], [0.606, 1.335, 10.221], [9.2, 5.596, 5.212], [1.56, 2.555, 10.799], [2.764, 2.558, 9.67], [4.774, 9.891, 10.494], [9.642, 10.023, 9.0], [1.372, 5.433, 5.259], [4.016, 4.548, 5.14], [2.956, 5.472, 7.353], [5.168, 4.098, 7.427], [2.117, 0.875, 7.757], [3.145, 6.504, 15.319], [3.246, 7.139, 5.32], [9.157, 5.873, 8.385], [8.646, 10.346, 15.067], [3.793, 7.959, 23.429], [2.378, 7.471, 18.216], [0.296, 10.774, 23.384], [5.306, 0.523, 19.35], [6.816, 1.761, 15.736], [0.295, 4.154, 21.894], [3.796, 9.405, 21.907], [0.001, 6.972, 19.269], [5.547, 5.569, 21.413], [0.141, 3.266, 17.756], [3.809, 9.694, 19.755], [9.23, 1.575, 17.387], [3.794, 4.153, 21.896], [3.88, 3.826, 15.322], [0.543, 1.812, 19.19], [5.547, 10.819, 21.423], [0.294, 5.519, 23.369], [7.293, 10.773, 23.384], [7.297, 5.52, 23.369], [2.045, 5.568, 21.413], [9.312, 4.742, 17.384], [7.524, 5.497, 14.772], [2.17, 0.58, 19.344], [7.292, 2.715, 23.425], [0.177, 5.49, 14.68], [7.292, 7.96, 23.428], [3.738, 4.538, 19.807], [5.544, 6.815, 22.999], [7.286, 10.52, 16.807], [3.793, 2.713, 23.427], [0.295, 9.407, 21.91], [9.2, 6.286, 15.832], [8.945, 5.707, 19.276], [2.046, 3.039, 21.612], [9.045, 8.292, 21.618], [7.295, 9.406, 21.908], [9.044, 10.819, 21.428], [5.486, 5.045, 19.144], [5.544, 8.292, 21.616], [2.044, 10.82, 21.425], [9.044, 6.814, 22.999], [9.043, 1.572, 23.008], [2.044, 6.815, 22.999], [0.319, 9.765, 19.749], [1.892, 4.758, 15.46], [0.295, 2.716, 23.424], [9.303, 0.632, 19.198], [5.544, 1.568, 23.006], [3.766, 1.757, 19.18], [0.676, 8.434, 18.066], [5.562, 3.84, 17.486], [5.11, 6.536, 17.952], [1.973, 10.071, 17.65], [5.131, 0.569, 17.283], [7.346, 4.448, 19.761], [9.044, 3.04, 21.614], [3.799, 10.771, 23.381], [0.674, 3.002, 15.803], [3.796, 5.519, 23.37], [1.78, 4.504, 17.495], [0.088, 4.373, 19.678], [7.303, 0.931, 19.161], [3.52, 2.932, 13.316], [9.046, 5.568, 21.412], [5.543, 3.04, 21.613], [7.293, 4.154, 21.895], [2.045, 8.294, 21.617], [8.718, 9.346, 18.115], [5.001, 2.295, 16.283], [2.045, 1.57, 23.007], [7.625, 7.339, 19.84], [0.295, 7.96, 23.428], [6.354, 9.17, 15.815], [4.286, 1.505, 14.512], [4.022, 8.71, 17.107], [5.503, 5.656, 15.836], [9.819, 1.643, 12.722], [1.736, 9.785, 12.002], [1.921, 5.691, 19.251], [7.229, 6.942, 13.12], [0.012, 7.629, 16.464], [3.694, 8.993, 14.74], [6.258, 9.146, 18.43], [-0.096, 9.329, 13.222], [2.199, 4.381, 13.474], [8.756, 7.705, 14.49], [4.76, 3.591, 11.978], [5.847, 10.334, 13.752], [0.801, 5.889, 12.283], [8.85, 6.132, 11.915], [7.871, 6.904, 17.414], [9.14, 2.197, 14.778]]}, "run_times": ["melt and quench of 2 cells with the learned potential PET-MAD, 64 runs (164 atoms): 2,238 to 6,788 s each on 4 vCPUs (AMD EPYC, Intel Xeon).", "r²SCAN relaxation, 128 runs (164 atoms): 142 to 1,430 s each on 16 vCPUs (AMD EPYC, Intel Xeon).", "HSE06 single point, 4 runs (164 atoms): 454 to 847 s each on 16 vCPUs (AMD EPYC, Intel Xeon)."]}